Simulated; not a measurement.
{"formula": "Np2PH2Se", "space_group": "P-3m1", "property": "magnetic ground state among collinear orders", "method": {"name": "r²SCAN", "program": "dft", "known_error": "On compounds of Ce, Yb and the actinides in our tests, it told rightly whether a magnet has a net moment or is an antiferromagnet in 29 of 41, and gave moments to 30 of 43 that have no magnetic order."}, "notes": ["The moments are spins alone, and a site's is that within a sphere whose radius is about 0.4 of its atom's shortest bond.", "The values with spin–orbit coupling rest on a further run, with no atom moved and the spins started along c. All the others leave it out. A small change in an actinide's spin doesn't show that the coupling matters little.", "The polarisation is averaged over about 0.1 eV.", "A partly filled 5f shell has several states in r²SCAN, and a calculation can end in one that is up to 0.1 eV per atom above the lowest, with another gap and another ranking of the magnetic orders. In our tests, r²SCAN's volumes for metals with moments on uranium, plutonium or americium ran from 6% too small to 15% too large.", "The moments on neptunium are the spins alone, without the orbital moment, which opposes the spin and is usually as large or larger. The real moments on neptunium, and their order, may be quite different, and in many such metals they vanish.", "r²SCAN can give a metal moments that are too large, or that the real one lacks, and can choose the wrong order."], "caution": "Some of these results are doubtful; see the notes after them.", "structure": {"cell": {"a": 3.929, "c": 7.512}, "sites": [["Np", "2d", "1/3", "2/3", 0.2324], ["P", "1a", 0, 0, 0], ["H", "2d", "1/3", "2/3", 0.7584], ["Se", "1b", 0, 0, 0.5]], "relaxed_in": "r²SCAN", "starting_structure": "a calculated one from the Alexandria database"}, "values": {"magnetic_order": "ferromagnetic", "kind_of_order_is_decided_in_this_method": true, "net_moment_μB_per_formula_unit": 7.0, "magnetisation_T": 0.81, "site_moments_μB": {"Np": 3.03, "P": -0.17, "Se": -0.09}, "spin_polarisation_at_fermi_level_percent": 100, "whole_band_gap_of_the_insulating_spin_eV": 1.65, "with_spin_orbit": {"sizes_of_spin_moments_μB": {"Np": 2.86, "P": 0.15}, "net_spin_moment_μB_per_formula_unit": 6.72}, "without_it_on_the_same_k_points": {"sizes_of_spin_moments_μB": {"Np": 3.03, "P": 0.17}, "net_spin_moment_μB_per_formula_unit": 7.0}, "list_of_orders": [{"order": "parallel spins", "energy_meV_per_magnetic_atom": 0}, {"order": "spins opposed in none of the Np–Np pairs at 3.93 Å, none at 4.16 Å, all at 4.62 Å and all at 6.06 Å", "energy_meV_per_magnetic_atom": 13.3}, {"order": "spins opposed in 2/3 of the Np–Np pairs at 3.93 Å, 2/3 at 4.16 Å, 1/3 at 4.62 Å and all at 6.06 Å", "energy_meV_per_magnetic_atom": 33}, {"order": "spins opposed in 2/3 of the Np–Np pairs at 3.93 Å, 2/3 at 4.16 Å, 2/3 at 4.62 Å and none at 6.06 Å", "energy_meV_per_magnetic_atom": 37}]}, "ground_state": {"method": "r²SCAN", "program": "dft", "energy_above_hull_meV_per_atom": 13}, "notes_on_the_results": {"notes": ["By their coarse meshes of k-points, the list's energies can be several meV off.", "The pairs that Se bridges at over 140° are Np–Se–Np at 6.06 Å (180°).", "This is the lowest state found from eight collinear starts. The list's distances and energies, per Np, are from rougher runs with fewer k-points, on the structure relaxed from parallel spins. With the full k-points, and relaxed only where that promised a gain, the best other state lies 13.1 meV per Np higher. The list leaves out further states, from +59 up.", "It is a half-metal, with its gap in the minority spin. DFT can miss strong correlation in the 5f bands of neptunium, so the real states at the Fermi level may be quite different."]}}